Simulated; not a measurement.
{"formula": "SrMg7Al5", "space_group": "Imm2", "property": "optical response and colour of a metal", "method": {"name": "r²SCAN", "program": "dft", "known_error": "In our tests on 21 metals, its reflectance near 633 nm missed the measured one by 4 percentage points in the median, but by 19 to 28 in copper, TiN and AuAl₂, and in an earlier test by 38 in VN."}, "notes": ["The spectrum is that of independent particles, without local fields or spin–orbit coupling. The free electrons' damping isn't calculated, but taken as 0.1 eV. The transitions between bands are smeared by 0.1 eV, and their lifetimes, which would smooth peaks and dips, are left out.", "A reflectance is a flat surface's at normal incidence, and the colour is that of its mirror reflection in daylight. They and ε are means over polarisations. The film is free-standing and has that mean ε, and the sunlight is AM1.5G. The sphere is far smaller than the wavelength, and a value for a range is a mean over photon energy.", "The lowest plasmon is taken as the first energy at which ε₁ rises through zero with an ε₂ under 2, or under 5 if that zero is sharp. The strongest peak of energy loss can lie far higher. Over 8 eV ε₁ often grazes zero, so the plasmon can be many eV wide, and another zero could have counted. Its energy hasn't been tested against measurement."], "structure": {"cell": {"a": 5.61, "b": 9.908, "c": 9.991}, "sites": [["Sr", "2a", 0, 0, 0], ["Mg", "2a", 0, 0, 0.3475], ["Mg", "2a", 0, 0, 0.6423], ["Mg", "2b", 0, 0.5, 0.2715], ["Mg", "4d", 0, 0.2877, 0.4955], ["Mg", "4d", 0, 0.3526, 0.9929], ["Al", "2b", 0, 0.5, 0.7169], ["Al", "8e", 0.2498, 0.2545, 0.7448]], "relaxed_in": "r²SCAN", "starting_structure": "a calculated one from the Alexandria database"}, "values": {"unscreened_plasma_energy_of_free_electrons_eV": 5.06, "least_unscreened_plasma_energy_over_polarisations_eV": 4.26, "polarisation_of_plasmon_and_onset": "along a", "lowest_plasmon_eV": 12.26, "interband_onset_eV": null, "reflectance_percent": {"450 nm": 79, "550 nm": 78, "633 nm": 79, "650 nm": 79}, "permittivity_at_633_nm": {"ε1": -25, "ε2": 22}, "interband_ε2": {"0.5 eV": 144, "0.75 eV": 93, "1 eV": 67, "1.25 eV": 49, "1.5 eV": 35, "2 eV": 21, "3 eV": 8.0, "5 eV": 1.8}, "plasmonic_quality_−ε1/ε2_at_633_nm": 1.1, "colour_CIELAB": {"L*": 91, "a*": 0, "b*": 0, "C*": 0}, "sunlight_absorbed_by_an_opaque_piece_percent": 20, "daylight_through_a_10_nm_film_percent": 17, "width_of_hyperbolic_range_eV": 0.0, "absorption_of_a_small_sphere_in_water_um2_per_um3": {"400 to 700 nm": 8.7, "700 to 1350 nm": 2.2}, "mean_interband_ε2_from_800_to_2500_nm": 72}, "ground_state": {"method": "r²SCAN", "program": "dft", "energy_above_hull_meV_per_atom": 21, "magnetic_order": "none"}, "notes_on_the_results": {"notes": ["The free electrons' plasma energy is 5.06 eV (5.9 along a, 4.8 along b and 4.3 along c). The plasmon is given for light polarised along a, where the crystal conducts best. With the transitions between bands, the lowest plasmon lies at 12.26 eV, where that polarisation's ε₁ rises through zero and ε₂, with the free electrons' part, is 0.07.", "For light polarised along a, the ε₂ of the transitions between bands is already over 1 at 0.3 eV, the lowest energy that is looked at, so no onset is given. A clear window, in which it stays under 1 just above the plasmon, is looked for only where the plasmon lies under 5 eV.", "At 633 nm, depending on the polarisation, it reflects 81% along a, 78% along b and 77% along c, a contrast of 3 points by the unrounded values.", "The absorption of a small sphere of it in water has no strong, clear peak between 0.5 and 5 eV, but rises to 160 μm² per μm³ by 5 eV. The sphere's plasmon needs ε₁ near −3.5 and a small ε₂."]}, "run_times": {"this_property": ["r²SCAN single point with independent-particle optics (13 atoms, 256 k-points, 128-point k-mesh for the optics, 133 bands, k·p interpolation between the k-points): 2.5 min on 4 vCPUs (AMD EPYC)."]}}